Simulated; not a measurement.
{"defect": "interstitial H", "place": "5.3 Å into the amorphous La₂O₃ from interface 2, amorphous La₂O₃ over amorphous SiO₂", "stack": "amorphous La₂O₃ on amorphous SiO₂", "series": ["interstitial H in a stack of amorphous La₂O₃ on amorphous SiO₂, by its depth at interface 2, amorphous La₂O₃ over amorphous SiO₂"], "model": "The clean cell has 195 atoms and is 11.0 × 11.0 Å in the plane. It repeats 13 Å of amorphous La₂O₃ and 13 Å of amorphous SiO₂, with no vacuum. The periodic stack has 13 Å of amorphous La₂O₃ and 13 Å of amorphous SiO₂, with two abrupt interfaces and no hydrogen. Both glasses were melted and quenched together, with walls to keep their cations from mixing, on the learned potential NEP89, and then annealed on the learned potential PET-MAD, while a restraint kept the layers from polarising along the normal. This one was chosen from 8 that r²SCAN relaxed, by their energies, gaps, built-in fields and odd coordinations. r²SCAN aged it by keeping whichever of 280 local disturbances lowered it, and relaxed its atoms and its period at a fixed area. It is one model of many possible local structures.", "method": "Plane-wave PAW DFT in our DFT code, with waves that fade out about a cutoff of 510 eV and end at 561, the one k-point (¼, ¼, ¼) and 0.01 eV of Gaussian smearing. The meta-GGA r²SCAN and the screened hybrid HSE06 each relaxed all the atoms, at a fixed lattice. The learned potential PET-MAD, which knows no charge, relaxed 68 starts near this site and proposed 28 forms. Rough neutral single points, and then the relaxed states' orbitals, suggested which charges could be stable with the Fermi level between about -0.2 and 5.0 eV on HSE06's scale below. No charge past ±4 was tried, nor past ±2 in a cell that differs from the clean one only by an O atom or an added H. r²SCAN relaxed the likeliest forms, and some that were built by rule, with the charge +2, +1, 0 or −1. In each charge that it held, it also relaxed any new form among the lowest two that another learned potential found from those forms and 32 or more distortions. That search had two rounds, whose starts and forms are counted together, repeats included. The second had more and other distortions, and handed up to twice as many forms to r²SCAN. HSE06 relaxed the lowest of them and further starts, with the charge +1, 0 or −1. Each charge's lowest state was then solved again, in every functional, with a free spin and a search for lower electronic states. A charge counts only if it stays at the defect. Its periodic images are removed by this study's own solution of Komsa and Pasquarello's model, with a Gaussian charge and a fitted dipole between layers of calculated permittivity, lined up at the far atoms. As a check, HSE06 relaxed each state again in a cell of twice the area, without that search. A layer's band edges are calculated apart, in the same functional on a k-mesh, and lined up by the potential at its inner atoms. They are the bulk material's, and lack a thin layer's confinement, though a monolayer's are those of the lone sheet. A crystal's have r²SCAN's shift from spin–orbit coupling, which nothing else has, and a glass's lie in the tails of its bands. No energy has vibrations or temperature.", "known_errors": "Against 10 measured levels of dangling bonds at Si and SiC under SiO₂, HSE06 was 0.58 eV off on average (28% of the gap). That failed our check, as it did no better between like cases than predicting no change. On Si its +1/0 levels were on average 0.31 eV too low (28%), and its 0/−1 levels 0.13 eV too high (12%). On SiC those of a C adatom over a second-layer C, which may not be the measured centre, were 2.01 eV too high (62%). Against 46 measured levels of main-group defects in bulk crystals, placed in the middle of such stacks' channels, HSE06 gave a value for 43, and was 0.13 eV off on average (7% of the gap). That missed our marks, but beat predicting no change between like cases. Against 24 measured levels of transition metals placed likewise, HSE06 was 0.18 eV off on average (13% of the gap). That passed our check. Against 9 measured levels in insulators, which are less surely assigned, HSE06 gave a value for 7, and was 0.54 eV off on average (8% of the insulator's calculated gap), mostly too low. That missed our marks, but beat predicting no change between like cases. Against 36 measured valence offsets at insulators, HSE06 was 0.73 eV off on average (36% of their size), mostly too low. That missed our marks, but beat predicting no change between like cases. HSE06's isotropic hyperfine couplings were a median of 22% from 9 measured ones. That missed our marks, but beat predicting no change between like cases. A 4×4 k-mesh moved r²SCAN's formation energies of seven defects by up to 0.03 eV (about 1%) in a stack on Si that is 12 Å wide, and a Si vacancy's by 0.18 eV (about 5%) in one of 11 Å. The search for forms had one round unless the method says two, and it can miss a lower one, above all in a glass. After one round, a harder search put some charge over 0.1 eV lower in r²SCAN in 18 of 70 random defects, by 0.55 eV on average (19% of those formation energies) and up to 1.3. After two, a third round did so in 8 of 50 others, by 0.47 eV on average (23% of those formation energies) and up to 1.0. A state with fewer than two unpaired electrons had our DFT code's light search for lower electronic states, and its standard one lowered none of 180 such states. In 139 defects, VASP's r²SCAN levels on the same structures differed by 0.02 eV on average (0.8% of the first layer's HSE06 gap).", "notes": ["In HSE06's charge 0 the H is no atom or hydride, but still a proton on an anion, and each electron beyond charge +1 lies on the stack's own atoms beside it.", "In HSE06's charge 0 and −1 the atoms that have moved or rebonded reach nearly or right across the cell, so that form may need its own periodic images. A cell of twice the area gave no check of it.", "In the cell of twice the area, the stack rearranged far from the defect in charge +1, so that gives no check."], "conventions": "Edges, levels and orbitals count from each functional's own valence edge of amorphous La₂O₃, where that layer comes nearest to the defect. A formation energy has the Fermi level there, and exchanges atoms with H₂ molecules. Atoms keep their numbers in the clean stack. The near atoms' places count from the defect's centre, with z across the layers. Each is at its periodic image nearest that, so a bond may cross the cell's edge. An IAO charge is an atom's charge in our DFT code's intrinsic atomic orbitals. A distortion includes any shift of whole layers against each other, which so small a cell can exaggerate.", "band_edges_eV": {"HSE06": {"amorphous La₂O₃": {"valence": 0.0, "conduction": 4.72}, "amorphous SiO₂": {"valence": -2.07, "conduction": 5.4}}, "HISS": {"amorphous La₂O₃": {"valence": 0.0, "conduction": 5.35}, "amorphous SiO₂": {"valence": -2.36, "conduction": 6.18}}, "TASK": {"amorphous La₂O₃": {"valence": 0.0, "conduction": 4.85}, "amorphous SiO₂": {"valence": -2.14, "conduction": 6.36}}, "r²SCAN": {"amorphous La₂O₃": {"valence": 0.0, "conduction": 3.73}, "amorphous SiO₂": {"valence": -1.95, "conduction": 4.41}}}, "lowest held charges as the Fermi level rises through the gap of amorphous La₂O₃": {"HSE06": ["+1", "−1"], "HISS": ["+1", "−1"], "TASK": ["+1", "−1"], "r²SCAN": ["+1", "−1"]}, "charge_transition_levels": [{"charges": "+1/0", "eV": {"HSE06": 4.15, "HISS": 4.72, "TASK": 4.25, "r²SCAN": 3.47}, "against amorphous La₂O₃": {"in the gap": ["HSE06", "HISS", "TASK", "r²SCAN"]}, "in_HSE06": {"both_charges_can_be_the_lowest": false, "mass_weighted_distortion_angstrom_root_u": 24.1, "note": "The two charges differ in their bonds, so the distortion and any relaxation energy include that rebonding, which may have a barrier.", "from the edges of amorphous La₂O₃, eV": {"over_valence": 4.15, "under_conduction": 0.58}, "from the edges of amorphous SiO₂, eV": {"over_valence": 6.22, "under_conduction": 1.26}, "at the fixed atoms of charge 0": {"vertical_level_eV": 2.63, "relaxation_energy_eV": 1.51}}}, {"charges": "+1/−1", "eV": {"HSE06": 3.26, "HISS": 3.78, "TASK": 2.87, "r²SCAN": 2.52}, "against amorphous La₂O₃": {"in the gap": ["HSE06", "HISS", "TASK", "r²SCAN"]}, "in_HSE06": {"both_charges_can_be_the_lowest": true, "mass_weighted_distortion_angstrom_root_u": 22.5, "note": "The two charges differ in their bonds, so the distortion and any relaxation energy include that rebonding, which may have a barrier.", "from the edges of amorphous La₂O₃, eV": {"over_valence": 3.26, "under_conduction": 1.47}, "from the edges of amorphous SiO₂, eV": {"over_valence": 5.33, "under_conduction": 2.15}}}, {"charges": "0/−1", "eV": {"HSE06": 2.37, "HISS": 2.84, "TASK": 1.48, "r²SCAN": 1.56}, "against amorphous La₂O₃": {"in the gap": ["HSE06", "HISS", "TASK", "r²SCAN"]}, "in_HSE06": {"both_charges_can_be_the_lowest": false, "mass_weighted_distortion_angstrom_root_u": 10.1, "note": "The two charges differ in their bonds, so the distortion and any relaxation energy include that rebonding, which may have a barrier.", "from the edges of amorphous La₂O₃, eV": {"over_valence": 2.37, "under_conduction": 2.36}, "from the edges of amorphous SiO₂, eV": {"over_valence": 4.44, "under_conduction": 3.04}, "at the fixed atoms of charge 0": {"vertical_level_eV": 4.8, "relaxation_energy_eV": 2.43}, "at the fixed atoms of charge −1": {"vertical_level_eV": -0.21, "relaxation_energy_eV": 2.58}}}], "U = E(q+1) + E(q−1) − 2E(q), in eV, by q": {"0": {"HSE06": -1.78, "HISS": -1.87, "TASK": -2.77, "r²SCAN": -1.91}}, "charge_states": [{"charge": "+1", "formation_energy_eV": {"HSE06": -3.31, "HISS": -3.89, "r²SCAN": -2.59}, "in_HSE06": {"net_spin_moment_mu_B": 0, "atoms": [{"atom": "H196", "bonds_angstrom": {"O178": 0.977}, "iao_charge": 0.36}, {"atom": "La3", "bonds_angstrom": {"O89": 2.245, "O47": 2.317, "O195": 2.328, "O134": 2.732, "O168": 2.769, "O62": 3.087}, "iao_charge": 1.11, "iao_charge_in_the_clean_stack": 1.05}, {"atom": "O178", "bonds_angstrom": {"H196": 0.977, "La20": 2.516, "La8": 2.585, "La10": 2.605}, "bond_angles_degrees": [80.9, 92.6, 102.3, 103.5, 126.0, 137.8], "iao_charge": -0.78, "iao_charge_in_the_clean_stack": -0.75}, {"atom": "La23", "bonds_angstrom": {"O73": 2.298, "O79": 2.327, "O41": 2.35, "O85": 2.446, "O146": 2.575}, "iao_charge": 1.09, "iao_charge_in_the_clean_stack": 1.1}, {"atom": "O81", "bonds_angstrom": {"La14": 2.209, "La33": 2.384, "La10": 2.654}, "bond_angles_degrees": [96.2, 118.1, 133.1], "iao_charge": -0.74, "iao_charge_in_the_clean_stack": -0.73}, {"atom": "La24", "bonds_angstrom": {"O48": 2.312, "O131": 2.367, "O45": 2.402, "O142": 2.433, "O187": 2.697, "O181": 2.837}, "iao_charge": 1.18, "iao_charge_in_the_clean_stack": 1.19}, {"atom": "O62", "bonds_angstrom": {"La15": 2.361, "La12": 2.539, "La34": 2.685, "La3": 3.087}, "bond_angles_degrees": [72.9, 85.5, 99.1, 103.6, 129.6, 170.6], "iao_charge": -0.82, "iao_charge_in_the_clean_stack": -0.8}], "new_bonds_angstrom": {"La3–O62": 3.09, "La3–O134": 2.73, "La19–O168": 2.68, "La34–O62": 2.68, "O178–H196": 0.98}, "broken_bonds_angstrom": {"La3–O178": 3.77, "La23–O81": 3.26, "La24–O62": 3.22}, "largest_move_of_a_host_atom_angstrom": {"within 5 Å": 0.76, "beyond": 0.6}, "included_correction_for_periodic_images_eV": -0.04, "near_atoms_angstrom": {"O55": [0.86, -0.02, 0.33], "La13": [0.43, -1.87, -1.14], "La28": [-0.36, -0.05, 2.44], "O41": [-2.22, -1.59, -0.74], "La16": [2.0, 1.85, -1.08], "O39": [-0.46, -0.75, -3.13], "O134": [-0.05, 2.37, 2.31], "La18": [-1.84, 2.84, 0.73], "O184": [-0.59, -2.57, 2.3], "La27": [3.2, -0.75, 1.41], "O66": [2.76, -2.28, -0.41], "O71": [-2.88, 1.77, -1.27], "O131": [1.69, -0.51, 3.27], "O137": [0.29, 2.69, -2.58], "O76": [2.61, 0.33, -2.68], "La2": [-2.77, -0.42, -2.52], "O47": [3.54, 1.55, 0.85], "O85": [-2.94, -0.62, 2.71], "La23": [-3.77, -2.09, 0.94], "La3": [2.53, 3.25, 2.06], "O195": [2.13, 4.11, -0.07], "O73": [-2.99, -4.17, 0.35], "La14": [4.48, -2.0, -1.94], "La8": [2.8, -4.48, 0.67], "O79": [5.35, -0.88, 0.29], "La33": [-2.94, -4.21, -1.97], "La12": [-0.1, 4.29, 3.9], "O142": [4.67, -0.45, 3.55], "La24": [2.95, 0.14, 5.16], "O168": [1.22, -5.35, 2.5], "O146": [-4.14, -3.6, 3.0], "O62": [1.85, 3.17, 5.07], "O48": [2.86, -2.16, 5.38], "O81": [-5.22, -3.72, -1.48], "O89": [4.3, 4.14, 3.11], "La20": [-4.43, 4.73, 2.47], "La10": [4.85, 4.84, -1.98], "H196": [-5.32, -4.82, 0.12], "O187": [1.37, 0.59, 7.3], "O178": [5.16, 5.47, 0.53], "O45": [4.84, 1.5, 5.76], "La15": [0.97, 3.08, 7.26], "La34": [4.36, 4.05, 5.44], "O181": [3.61, -0.68, 7.79]}}, "higher_forms_without_the_electronic_search": {"r²SCAN": [{"eV_higher": 0.05, "net_spin_moment_mu_B": 0, "new_bonds_angstrom": {"La23–H196": 2.73, "La33–H196": 2.69, "O81–H196": 0.98}}, {"eV_higher": 0.1, "net_spin_moment_mu_B": 0, "new_bonds_angstrom": {"La23–H196": 2.61, "La33–H196": 2.51, "O73–H196": 0.99}}, {"eV_higher": 0.24, "net_spin_moment_mu_B": 0, "new_bonds_angstrom": {"La8–O81": 2.53, "La11–O195": 3.06, "La11–H196": 2.61, "La18–O55": 2.99, "La18–O195": 2.9, "La32–O86": 3.06, "La33–H196": 2.49, "O73–H196": 0.99}, "broken_bonds_angstrom": {"La8–O168": 3.44, "La8–O195": 4.04, "La16–O87": 3.71, "La27–O55": 3.55}}, {"eV_higher": 0.27, "net_spin_moment_mu_B": 0, "new_bonds_angstrom": {"La11–H196": 2.53, "La33–H196": 2.52, "O73–H196": 0.99}}, {"eV_higher": 0.4, "net_spin_moment_mu_B": 0, "new_bonds_angstrom": {"La6–O176": 2.89, "La11–H196": 2.52, "La33–H196": 2.53, "O58–H196": 1.0}, "broken_bonds_angstrom": {"La6–O137": 3.29}}, {"eV_higher": 0.63, "net_spin_moment_mu_B": 0, "new_bonds_angstrom": {"La8–O81": 2.51, "La11–O195": 3.05, "La11–H196": 2.36, "La13–O76": 2.66, "La13–O176": 2.78, "La14–O41": 2.74, "La20–H196": 2.62, "O88–H196": 1.01}, "broken_bonds_angstrom": {"La8–O168": 3.45, "La8–O195": 3.47, "La13–O41": 4.4, "La14–O76": 3.63, "La20–O73": 3.72}}]}}, {"charge": "0", "formation_energy_eV": {"HSE06": 0.84, "HISS": 0.83, "r²SCAN": 0.88}, "in_HSE06": {"net_spin_moment_mu_B": 1, "atoms": [{"atom": "H196", "bonds_angstrom": {"O55": 0.979, "La28": 2.797}, "bond_angles_degrees": [97.3], "iao_charge": 0.29}, {"atom": "La8", "bonds_angstrom": {"O132": 2.307, "O66": 2.351, "O153": 2.355, "O178": 2.51, "O81": 2.589, "O56": 2.883, "O195": 3.099}, "iao_charge": 1.09, "iao_charge_in_the_clean_stack": 1.1}, {"atom": "O168", "bonds_angstrom": {"La12": 2.339, "La19": 2.546, "La3": 2.603, "La11": 2.62}, "bond_angles_degrees": [90.8, 95.0, 98.6, 108.6, 120.3, 136.6], "iao_charge": -0.77, "iao_charge_in_the_clean_stack": -0.77}, {"atom": "La10", "bonds_angstrom": {"O56": 2.329, "O86": 2.344, "O87": 2.39, "O75": 2.397, "O81": 2.435, "O178": 2.688}, "iao_charge": 1.06, "iao_charge_in_the_clean_stack": 1.1}, {"atom": "O195", "bonds_angstrom": {"La16": 2.353, "La22": 2.398, "La3": 2.401, "La8": 3.099}, "bond_angles_degrees": [77.0, 84.3, 97.8, 102.3, 145.2, 159.6], "iao_charge": -0.74, "iao_charge_in_the_clean_stack": -0.72}, {"atom": "La13", "bonds_angstrom": {"O66": 2.354, "O132": 2.444, "O39": 2.487, "O128": 2.538, "O55": 2.541, "O176": 2.628, "O76": 2.786}, "iao_charge": 1.19, "iao_charge_in_the_clean_stack": 1.2}, {"atom": "O41", "bonds_angstrom": {"La2": 2.168, "La23": 2.315, "La33": 2.42, "La14": 2.494}, "bond_angles_degrees": [99.2, 99.8, 101.8, 102.2, 115.9, 132.0], "iao_charge": -0.6, "iao_charge_in_the_clean_stack": -0.7}, {"atom": "La14", "bonds_angstrom": {"O81": 2.28, "O66": 2.3, "O139": 2.342, "O41": 2.494, "O51": 2.573, "O79": 2.638}, "iao_charge": 1.07, "iao_charge_in_the_clean_stack": 1.11}], "new_bonds_angstrom": {"La8–O81": 2.59, "La13–O76": 2.79, "La13–O176": 2.63, "La14–O41": 2.49, "La19–O168": 2.55, "La28–H196": 2.8, "La34–O62": 2.55, "O55–H196": 0.98}, "broken_bonds_angstrom": {"La8–O168": 3.36, "La10–O195": 3.58, "La13–O41": 4.66, "La14–O76": 3.56, "La19–O177": 3.3, "La23–O81": 3.41, "La34–O126": 3.21}, "largest_move_of_a_host_atom_angstrom": {"within 5 Å": 1.29, "beyond": 0.68}, "hirshfeld_spins": {"La28": 0.17, "La18": 0.15, "La2": 0.14, "La23": 0.13}, "hyperfine_couplings_MHz": [{"atom": "La18", "isotope": "La-139", "isotropic": 189.5, "principal_values": [175.3, 178.8, 214.3]}, {"atom": "La28", "isotope": "La-139", "isotropic": 171.9, "principal_values": [152.3, 154.9, 208.6]}, {"atom": "La23", "isotope": "La-139", "isotropic": 127.0, "principal_values": [121.7, 124.9, 134.2]}, {"atom": "La2", "isotope": "La-139", "isotropic": 107.5, "principal_values": [102.6, 104.3, 115.5]}], "localised_orbitals": [{"eV": 3.09, "spin": "up", "filling": 1.0, "share_on_the_near_atoms": 0.74, "largest_shares": {"H196": 0.34, "La28": 0.08, "La18": 0.08, "La23": 0.08}}, {"eV": 4.51, "spin": "down", "filling": 0.0, "share_on_the_near_atoms": 0.61, "largest_shares": {"H196": 0.23, "La23": 0.08, "La18": 0.07, "La2": 0.07}}], "included_correction_for_periodic_images_eV": 0.0, "near_atoms_angstrom": {"H196": [0.0, 0.0, 0.0], "O55": [0.97, -0.13, 0.04], "La28": [-0.48, -0.19, 2.75], "La13": [1.11, -1.92, -1.76], "La16": [2.01, 1.93, -1.2], "O134": [-0.4, 2.12, 2.53], "O39": [-0.5, -0.73, -3.23], "La18": [-1.82, 2.8, 0.75], "La27": [3.29, -0.67, 1.43], "La2": [-2.72, -0.28, -2.47], "O184": [-0.46, -2.73, 2.44], "O71": [-2.91, 1.9, -1.31], "O131": [1.72, -0.58, 3.25], "O76": [2.43, 0.3, -2.8], "O66": [3.17, -2.05, -0.62], "O137": [0.22, 2.62, -2.78], "O47": [3.48, 1.59, 0.76], "O132": [1.12, -3.96, -0.4], "O41": [-3.52, -1.87, -1.22], "La23": [-3.75, -2.06, 1.07], "O128": [-0.65, -3.61, -2.48], "O195": [1.84, 4.09, -0.29], "La11": [-0.6, -4.68, 1.02], "La3": [3.0, 3.67, 1.77], "O153": [3.4, -3.05, 2.27], "La19": [1.44, -3.25, 3.73], "O176": [1.82, -2.48, -4.22], "O87": [4.26, 2.49, -1.96], "La33": [-2.91, -4.12, -1.86], "La8": [3.32, -4.24, 0.23], "O79": [5.47, -0.66, 0.41], "O139": [-5.08, 0.22, -2.43], "La12": [-0.07, 4.09, 3.88], "La22": [0.77, 5.31, -2.05], "La14": [5.08, -1.9, -1.89], "O168": [1.31, 5.47, 2.6], "O56": [2.96, -5.07, -2.5], "O51": [4.47, -2.27, -4.36], "O178": [4.73, 4.74, 0.71], "O81": [-5.49, -4.0, -1.13], "O75": [-3.89, 4.89, -2.96], "La10": [4.92, 4.79, -1.97], "O86": [4.75, 4.66, -4.31]}}, "higher_forms_without_the_electronic_search": {"r²SCAN": [{"eV_higher": 0.26, "net_spin_moment_mu_B": 1, "new_bonds_angstrom": {"La20–H196": 2.72, "O73–H196": 0.99}, "broken_bonds_angstrom": {"La8–O168": 3.19}}, {"eV_higher": 0.59, "net_spin_moment_mu_B": 1, "new_bonds_angstrom": {"La10–H196": 2.51, "La20–H196": 2.52, "O178–H196": 1.01}, "broken_bonds_angstrom": {"La20–O73": 3.42}}]}}, {"charge": "−1", "formation_energy_eV": {"HSE06": 3.2, "HISS": 3.67, "r²SCAN": 2.44}, "in_HSE06": {"net_spin_moment_mu_B": 0, "atoms": [{"atom": "H196", "bonds_angstrom": {"La2": 2.618, "La23": 2.621, "La28": 2.662}, "bond_angles_degrees": [96.2, 99.1, 158.9], "iao_charge": -0.33}, {"atom": "La8", "bonds_angstrom": {"O132": 2.3, "O66": 2.309, "O153": 2.353, "O81": 2.533, "O178": 2.628, "O56": 2.917, "O195": 3.079}, "iao_charge": 1.09, "iao_charge_in_the_clean_stack": 1.1}, {"atom": "O168", "bonds_angstrom": {"La12": 2.3, "La11": 2.581, "La3": 2.593, "La19": 2.632}, "bond_angles_degrees": [90.9, 96.0, 97.3, 110.7, 121.7, 134.7], "iao_charge": -0.76, "iao_charge_in_the_clean_stack": -0.77}, {"atom": "La10", "bonds_angstrom": {"O56": 2.324, "O86": 2.352, "O87": 2.393, "O75": 2.411, "O81": 2.425, "O178": 2.6}, "iao_charge": 1.04, "iao_charge_in_the_clean_stack": 1.1}, {"atom": "O195", "bonds_angstrom": {"La3": 2.379, "La16": 2.386, "La22": 2.407, "La8": 3.079}, "bond_angles_degrees": [76.1, 84.0, 96.6, 105.0, 148.5, 158.3], "iao_charge": -0.74, "iao_charge_in_the_clean_stack": -0.72}, {"atom": "La13", "bonds_angstrom": {"O55": 2.351, "O66": 2.355, "O132": 2.457, "O39": 2.499, "O128": 2.685, "O76": 2.723, "O176": 2.93}, "iao_charge": 1.18, "iao_charge_in_the_clean_stack": 1.2}, {"atom": "O41", "bonds_angstrom": {"La2": 2.175, "La23": 2.296, "La33": 2.378, "La14": 2.426}, "bond_angles_degrees": [102.1, 103.2, 104.0, 104.3, 119.1, 121.4], "iao_charge": -0.58, "iao_charge_in_the_clean_stack": -0.7}, {"atom": "La14", "bonds_angstrom": {"O66": 2.286, "O81": 2.288, "O139": 2.361, "O41": 2.426, "O51": 2.552, "O79": 2.669}, "iao_charge": 1.07, "iao_charge_in_the_clean_stack": 1.11}], "new_bonds_angstrom": {"La2–H196": 2.62, "La8–O81": 2.53, "La13–O76": 2.72, "La13–O176": 2.93, "La14–O41": 2.43, "La19–O168": 2.63, "La23–H196": 2.62, "La28–H196": 2.66}, "broken_bonds_angstrom": {"La8–O168": 3.35, "La10–O195": 3.52, "La13–O41": 4.66, "La14–O76": 3.57, "La23–O81": 3.53}, "largest_move_of_a_host_atom_angstrom": {"within 5 Å": 1.41, "beyond": 0.67}, "localised_orbitals": [{"eV": 0.2, "spin": "both", "filling": 1.0, "share_on_the_near_atoms": 0.79, "largest_shares": {"H196": 0.43, "O55": 0.11}}], "included_correction_for_periodic_images_eV": -0.01, "near_atoms_angstrom": {"O55": [1.09, -0.2, 0.21], "H196": [-1.97, -0.26, 0.23], "La28": [-0.35, -0.24, 2.34], "La13": [1.04, -1.8, -1.51], "La16": [1.92, 1.83, -1.05], "O134": [-0.35, 2.09, 2.38], "O39": [-0.53, -0.73, -3.13], "La18": [-1.86, 2.76, 0.73], "La2": [-2.71, -0.3, -2.28], "O76": [2.37, 0.26, -2.7], "O184": [-0.46, -2.74, 2.34], "La27": [3.29, -0.69, 1.4], "O131": [1.73, -0.65, 3.22], "O137": [0.17, 2.54, -2.74], "O71": [-2.96, 1.94, -1.31], "O66": [3.19, -2.12, -0.61], "O47": [3.52, 1.61, 0.84], "O132": [1.12, -3.97, -0.36], "O41": [-3.6, -1.98, -1.23], "La23": [-3.72, -2.03, 1.06], "O128": [-0.72, -3.63, -2.4], "O195": [1.85, 4.08, -0.27], "La11": [-0.62, -4.73, 1.03], "La19": [1.43, -3.18, 3.71], "La3": [3.03, 3.7, 1.76], "O153": [3.41, -3.09, 2.28], "O87": [4.19, 2.43, -1.93], "O176": [1.81, -2.53, -4.24], "La8": [3.32, -4.26, 0.24], "La33": [-2.95, -4.19, -1.82], "O79": [5.48, -0.66, 0.4], "La12": [-0.01, 4.02, 3.81], "O139": [-5.06, 0.19, -2.42], "La22": [0.75, 5.32, -2.02], "La14": [5.07, -1.94, -1.9], "O168": [1.29, 5.45, 2.56], "O56": [2.92, -5.11, -2.52], "O51": [4.46, -2.25, -4.36], "O178": [4.82, 4.61, 0.62], "O81": [5.44, -4.07, -1.15], "O75": [-3.94, 4.83, -2.96], "La10": [4.86, 4.73, -1.98], "O86": [4.71, 4.65, -4.32]}}, "higher_forms_without_the_electronic_search": {"r²SCAN": [{"eV_higher": 0.21, "net_spin_moment_mu_B": 0, "new_bonds_angstrom": {"La10–H196": 2.65, "La18–H196": 2.57, "La20–H196": 2.53, "La35–H196": 2.76}}, {"eV_higher": 0.43, "net_spin_moment_mu_B": 0, "new_bonds_angstrom": {"La8–H196": 2.42, "La17–H196": 2.52, "La23–H196": 2.36}, "broken_bonds_angstrom": {"La19–O168": 3.47}}, {"eV_higher": 1.89, "net_spin_moment_mu_B": 0, "new_bonds_angstrom": {"La8–O81": 2.5, "La13–O76": 2.75, "La13–O176": 2.71, "La14–O41": 2.42, "La28–H196": 2.69, "La35–O178": 2.99, "O55–H196": 1.01}, "broken_bonds_angstrom": {"La8–O168": 3.22, "La13–O41": 4.7, "La14–O76": 3.56, "La20–O73": 3.39, "La23–O81": 3.5}}, {"eV_higher": 2.54, "net_spin_moment_mu_B": 0, "new_bonds_angstrom": {"La20–H196": 2.63, "O73–H196": 1.02}}]}}], "charges_tried_and_not_held": {"r²SCAN": {"+2": "a hole lay in the stack's own filled states, wholly or in part"}}, "agreement_of_the_functionals": {"formation_energies_of_one_sign": "3 of 3"}, "run_times": ["r²SCAN relaxation in our DFT code, 34 runs (195 to 196 atoms): 94 to 4,291 s each on 16 vCPUs (AMD EPYC, AMD EPYC 9755, Intel Xeon, Intel Xeon 6975P-C, Intel Xeon Platinum 8259CL).", "search of the defect's forms with the learned potential PET-MAD, 2 runs (196 atoms): 208 to 240 s each on 16 vCPUs (AMD EPYC).", "r²SCAN single point with a search for lower states in our DFT code, 4 runs (195 to 196 atoms): 114 to 256 s each on 16 vCPUs (AMD EPYC, AMD EPYC 9755).", "r²SCAN rough single points on the proposed forms in our DFT code, 8 runs (196 atoms): 39 to 221 s each on 16 vCPUs (AMD EPYC, Intel Xeon, Intel Xeon 6975P-C, Intel Xeon Platinum 8488C).", "relaxations with a learned potential, and not DFT, 6 runs (196 atoms): 6 to 18 s each on one shared H100.", "HSE06 relaxation in our DFT code, 5 runs (195 to 196 atoms): 438 to 2,472 s each on 16 vCPUs (AMD EPYC, AMD EPYC 9755, Intel Xeon).", "HSE06 single point with a search for lower states in our DFT code (195 atoms): 28 s on one H200.", "HSE06 single point with a search for lower states in our DFT code, 6 runs (196 atoms): 442 to 1,631 s each on 32 vCPUs (AMD EPYC, Intel Xeon).", "HISS single point with a search for lower states in our DFT code, 3 runs (196 atoms): 508 to 557 s each on 32 vCPUs (AMD EPYC).", "HISS single point with a search for lower states in our DFT code (195 atoms): 43 s on one H200.", "TASK single point with a search for lower states in our DFT code, 4 runs (195 to 196 atoms): 116 to 360 s each on 16 vCPUs (AMD EPYC, Intel Xeon).", "HSE06 relaxation in our DFT code, 4 runs (390 to 391 atoms): 36 to 142 s each on one H100."]}